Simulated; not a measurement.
{"formula": "CdInAsS", "space_group": "R3m", "property": "point defect", "of": {"defect": "S on As's site"}, "method": {"name": "r²SCAN+rVV10 supercell at one k-point, searched from several starting structures in PBEsol, corrected for its size, and set against HSE06's band edges", "program": "VASP 6.6.1, with our DFT code for the band edges and the permittivity, and pydefect 0.10.1 for the correction"}, "notes": ["Charges from +1 to −1 were calculated, in a supercell of 48 atoms whose images lie 11.2 Å apart. There, at one mean-value k-point, away from Γ, VASP relaxed eleven defect structures with PBEsol, and then, with r²SCAN+rVV10, the best at each charge that the defect held. A relaxation stops, often at its first step in the second functional, once it is predicted to gain under 4 meV more in the first or 8 meV in the second, and that gain is counted. One that runs out of steps may have up to 50 meV left. The size correction (after Kumagai and Oba) uses a static permittivity of 11.4 to 12.4 by axis.", "Only the nearest neighbours are listed, so longer bonds may be left out."], "caution": "Some of these results are doubtful; see the notes after them.", "values": {"host_band_gap_eV": 0.91, "stable_charges": [1, 0], "transition_levels": [{"charges": "+1/0", "above_valence_band_eV": 0.91, "below_conduction_band_eV": 0.01, "kind": "shallow donor"}], "formation_energy_with_fermi_level_at_valence_band_top_eV": {"+1": -0.56, "0": 0.34}, "formation_energy_with_fermi_level_in_mid_gap_eV": -0.11, "growth_for_these_energies": {"favours_the_defect": "most", "chemical_potentials_from_elements_at_0_K_eV": {"S": -1.34, "As": -0.65}, "in_equilibrium_with": ["the phases into which the crystal would decompose, in its place", "solid InAs from the Materials Project", "solid InS from the Materials Project"]}, "opposite_growth": {"chemical_potentials_from_elements_at_0_K_eV": {"S": -1.38, "As": -0.1}, "in_equilibrium_with": ["the phases into which the crystal would decompose, in its place", "solid CdS from the Materials Project", "solid CdAs from the Materials Project"], "adds_to_formation_energy_eV": 0.59}}, "structure": {"cell": {"a": 4.232, "c": 20.628}, "sites": [["Cd", "3a", 0, 0, 0], ["In", "3a", 0, 0, 0.4981], ["As", "3a", 0, 0, 0.8733], ["S", "3a", 0, 0, 0.3753]], "relaxed_in": "r²SCAN+rVV10", "starting_structure": "a calculated one, made by putting other elements into a structure from the Materials Project or the Crystallography Open Database and relaxing it with the learned potential PET-OMat"}, "ground_state": {"method": "r²SCAN+rVV10", "program": "our DFT code", "energy_above_hull_meV_per_atom": 20, "magnetic_order": "none"}, "notes_on_the_results": {"notes": ["Aligned by the mean electrostatic potential, HSE06's valence-band top lies 0.19 eV below r²SCAN+rVV10's, and its conduction-band bottom 0.21 eV above r²SCAN+rVV10's, whose gap is 0.52 eV with the supercell's settings. Unless it is said below, a deep level stays put while those edges move, so its depth changes by that edge's shift.", "The level (+1/0) is shallow: no deeper state of its electron was found by a search that began in PBEsol, and a hydrogen-like model with a calculated band mass of 0.089 free-electron masses binds it by under 0.01 eV.", "At a charge of +1, it has 3 In at 2.61 Å and 1 Cd at 2.65 Å, where As had 3 In at 2.59 Å and 1 Cd at 2.61 Å.", "These energies put the crystal 20 meV per atom above its competing phases of other formulas, which is within the functional's error, so it is taken as level with them, which narrows the chemical potentials' range or fixes them.", "At a charge of −1 the extra electrons spread widely from each of the search's usual starting structures that settled in PBEsol, whose conduction band lies too low. So four distorted starting structures were relaxed again at a k-point where that band lies 0.61 eV higher. The lowest structure that kept those electrons localised was relaxed in r²SCAN+rVV10 at the usual k-point, and kept them there too.", "With the Fermi level at the valence-band top, the formation energy is 3.06 eV at a charge of −1. By these runs that charge is never stable, and in a larger cell the defect may not keep it.", "With the Fermi level less than 0.56 eV above the valence-band top its energy is below zero, so it would form until it had pushed the Fermi level back.", "The remaining notes are on the crystal's structure and ground state.", "At its size, the gap in r²SCAN+rVV10 is typically 20 to 40% too narrow, by our tests, and can be under half the real one."], "on_the_method": {"known_error": "This sort of defect wasn't checked systematically, but donors' levels deeper than 0.1 eV were 0.4 eV from measured ones on average, and anion vacancies' 0.6 eV; formation energies were 0.5 eV off for Schottky and Frenkel pairs, nearly all in halides, and a like calculation of neutral oxygen vacancies was 0.8 eV off."}}, "run_times": {"this_property": ["Our DFT code, r²SCAN single point, 2 runs (4 atoms): 3 s (108 k-points) and 4 s (392 k-points) on 4 vCPUs.", "Our DFT code, r²SCAN single point with band energies, 4 runs (4 atoms, 242 k-points): from 5 s (bands at 19 k-points) to 9 s (bands at 150 k-points) on 4 vCPUs (Intel Xeon), summing to 28 s.", "Our DFT code, HSE06 single point with band energies (4 atoms, 196 k-points, bands at 1 k-point): 35 s on 16 vCPUs (AMD EPYC).", "Our DFT code, r²SCAN single point with band energies (4 atoms, 196 k-points, bands at 4 k-points): 7 s on 4 vCPUs (AMD EPYC).", "Our DFT code, r²SCAN DFPT Γ-point phonons, permittivity and Born charges with their ground state (4 atoms, 392 k-points, further k-points of its own for the field's response): 40 s on 16 vCPUs (AMD EPYC).", "pydefect, finite-size charge corrections, 11 runs: 2 s each on 4 vCPUs (AMD EPYC), summing to 22 s.", "Its runs, timed or not, include those on the perfect crystal, and any on an element, but not those behind its hull of competing phases."]}}